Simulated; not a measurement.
{"material": "amorphous Co₆₀Hf₁₉B₁₆Si₅", "nominal_atomic_percent": {"B": 16.0, "Co": 60.0, "Hf": 19.0, "Si": 5.0}, "how_its_cells_were_made": "The learned potential PET-OMat-S 1.0 cooled 4 melts of about 100 atoms (starting temperature 3400 to 4000 K) at 95 to 110 K/ps, with its pressure corrected to DFT's, to 45% of their starting temperature, and then to 300 K in a few ps. VASP, in r²SCAN at one k-point, with collinear spin from a ferromagnetic start, then relaxed each glass's atoms and volume at 0 K. So fast a quench leaves more disorder than a real glass has, and the composition may really crystallise or unmix.", "cell": "Number 2 of 4. One cell's values scatter about the glass's.", "atoms_in_the_cell": {"B": 16, "Co": 60, "Hf": 19, "Si": 5}, "structure": {"method": "A learned potential's quench, relaxed in r²SCAN by VASP.", "cubic_cell_side_angstrom": 10.578, "positions_angstrom": {"B": [[5.83, 1.21, 1.39], [0.34, 4.85, 0.89], [3.98, 9.53, 4.22], [7.15, 10.42, 3.51], [9.75, 9.41, 5.08], [1.5, 0.47, 3.42], [2.21, 7.76, 2.15], [0.56, 8.74, 1.98], [7.23, 4.8, 5.11], [5.51, 9.94, 8.11], [9.05, 6.84, 2.05], [7.27, 9.73, 8.74], [9.13, 1.0, 0.7], [7.53, 9.07, 10.53], [2.3, 10.27, 0.09], [5.07, 4.34, 0.2]], "Co": [[7.08, 4.21, 0.6], [5.52, 2.37, 10.16], [1.41, 3.55, 10.5], [8.93, 10.34, 9.82], [0.89, 9.87, 9.13], [4.11, 9.53, 6.56], [5.17, 3.62, 2.09], [5.1, 3.31, 4.63], [8.1, 6.11, 3.72], [5.76, 6.08, 1.44], [2.24, 6.21, 3.76], [5.29, 10.1, 2.7], [1.0, 4.25, 2.61], [3.58, 5.2, 5.78], [7.3, 6.27, 7.88], [7.12, 4.08, 3.17], [7.18, 2.82, 5.47], [3.54, 9.63, 9.09], [1.71, 8.24, 0.23], [5.08, 6.16, 9.85], [4.0, 7.92, 3.0], [7.95, 2.44, 1.69], [3.39, 7.6, 5.39], [8.38, 0.93, 4.95], [5.94, 10.53, 10.11], [0.77, 3.93, 8.11], [6.54, 1.72, 3.27], [6.92, 1.06, 8.08], [2.36, 8.37, 7.51], [9.15, 4.85, 1.84], [4.38, 1.09, 8.09], [6.88, 6.79, 5.58], [0.33, 0.5, 5.13], [5.57, 8.51, 4.81], [2.8, 0.37, 4.91], [0.26, 8.91, 6.79], [4.01, 0.61, 0.61], [1.77, 1.56, 1.41], [3.46, 3.0, 0.7], [7.47, 0.02, 1.37], [1.0, 4.39, 5.25], [9.63, 5.74, 8.39], [8.63, 8.2, 8.53], [0.14, 2.47, 6.42], [0.21, 7.74, 8.88], [9.29, 8.54, 0.92], [0.47, 6.67, 1.76], [1.35, 2.31, 3.88], [6.37, 4.35, 8.95], [2.62, 1.53, 9.52], [6.21, 8.12, 9.36], [6.77, 8.84, 6.95], [7.84, 9.08, 4.8], [5.85, 4.8, 6.55], [2.39, 9.82, 2.14], [8.03, 2.22, 9.88], [0.35, 10.42, 0.72], [1.01, 5.82, 9.82], [9.7, 8.09, 3.4], [10.22, 2.54, 1.45]], "Hf": [[9.62, 0.09, 2.93], [7.06, 8.2, 2.46], [1.53, 6.14, 6.96], [3.02, 2.71, 6.09], [1.39, 8.69, 4.4], [4.36, 8.52, 0.67], [0.0, 1.75, 9.34], [9.43, 3.24, 4.09], [3.85, 1.55, 3.07], [3.58, 4.2, 8.81], [4.81, 7.08, 7.36], [9.25, 7.18, 6.06], [5.75, 0.52, 5.55], [3.03, 5.61, 1.24], [9.07, 10.58, 7.17], [8.51, 3.55, 7.47], [1.88, 0.31, 7.21], [8.08, 6.48, 10.42], [5.14, 5.86, 3.91]], "Si": [[10.47, 5.91, 3.87], [5.63, 2.76, 7.32], [9.45, 4.12, 10.1], [2.95, 6.99, 9.32], [3.01, 4.07, 3.75]]}}, "density": {"method": "The volume that VASP's r²SCAN gave after the learned potential's quench.", "known_error": "Against 31 measured amorphous metals it was 3% high on average, and its root-mean-square error in a change was 9%.", "g_per_cm3": 10.2}}